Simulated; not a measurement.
{"formula": "PrCuAl3", "space_group": "I4mm", "property": "optical response and colour of a metal", "method": {"name": "r²SCAN", "program": "our DFT code", "known_error": "In our tests on 21 metals, its reflectance near 633 nm missed the measured one by 4 percentage points in the median, but by 19 to 28 in copper, TiN and AuAl₂, and in an earlier test by 38 in VN."}, "notes": ["The spectrum is that of independent particles, without local fields or spin–orbit coupling. The free electrons' damping isn't calculated, but taken as 0.1 eV. The transitions between bands are smeared by 0.1 eV, and their lifetimes, which would smooth peaks and dips, are left out.", "A reflectance is a flat surface's at normal incidence, and the colour is that of its mirror reflection in daylight. They and ε are means over polarisations. The film is free-standing and has that mean ε, and the sunlight is AM1.5G. The sphere is far smaller than the wavelength, and a value for a range is a mean over photon energy.", "r²SCAN puts the filled d bands of Cu too high, so any transitions from them begin too low, in a true metal by some tenths of an eV. The 4f electrons of Pr are held in the core, so every transition from or to them is missing.", "The lowest plasmon is taken as the first energy at which ε₁ rises through zero with an ε₂ under 2, or under 5 if that zero is sharp. The strongest peak of energy loss can lie far higher. Over 8 eV ε₁ often grazes zero, so the plasmon can be many eV wide, and another zero could have counted. Its energy hasn't been tested against measurement.", "The remaining notes are on the crystal's structure and ground state.", "Pr is calculated as trivalent, with its 4f electrons held in the core, so their moment and levels are left out. Its PAW file is pslibrary's, regenerated with an added f projector that was set by agreement with VASP."], "values": {"unscreened_plasma_energy_of_free_electrons_eV": 4.57, "least_unscreened_plasma_energy_over_polarisations_eV": 4.02, "polarisation_of_plasmon_and_onset": "across c", "lowest_plasmon_eV": 13.9, "interband_onset_eV": null, "reflectance_percent": {"450 nm": 58, "550 nm": 58, "633 nm": 57, "650 nm": 57}, "permittivity_at_633_nm": {"ε1": 2.3, "ε2": 27}, "interband_ε2": {"0.5 eV": 43, "0.75 eV": 34, "1 eV": 29, "1.25 eV": 34, "1.5 eV": 29, "2 eV": 27, "3 eV": 16, "5 eV": 7.5}, "colour_CIELAB": {"L*": 80, "a*": 0, "b*": 0, "C*": 0}, "sunlight_absorbed_by_an_opaque_piece_percent": 40, "daylight_through_a_10_nm_film_percent": 18, "width_of_hyperbolic_range_eV": 0.0, "absorption_of_a_small_sphere_in_water_um2_per_um3": {"400 to 700 nm": 12, "700 to 1350 nm": 4.6}, "mean_interband_ε2_from_800_to_2500_nm": 34}, "structure": {"cell": {"a": 4.244, "c": 10.603}, "sites": [["Pr", "2a", 0, 0, 0], ["Cu", "2a", 0, 0, 0.3665], ["Al", "2a", 0, 0, 0.5926], ["Al", "4b", 0, 0.5, 0.2507]], "relaxed_in": "r²SCAN", "starting_structure": "a calculated one from the Materials Project"}, "ground_state": {"method": "r²SCAN", "program": "our DFT code", "energy_above_hull_meV_per_atom": 0, "magnetic_order_without_4f_moments": "none"}, "notes_on_the_results": {"notes": ["The free electrons' plasma energy is 4.57 eV (4.8 across c and 4.0 along c). The plasmon is given for light polarised across c, where the crystal conducts best. That polarisation's ε₁ first rises through zero at 0.95 eV, but with an ε₂ of 26 that is too damped to count as a plasmon. The lowest zero that is sharp, or has little loss, is the plasmon at 13.90 eV.", "Up to 8 eV, the mean ε₂ of the transitions between bands has a local peak of 48 at 0.6 eV. For light polarised across c, the ε₂ of the transitions between bands is already over 1 at 0.3 eV, the lowest energy that is looked at, so no onset is given. A clear window, in which it stays under 1 just above the plasmon, is looked for only where the plasmon lies under 5 eV.", "At 633 nm, by axis, ε is 3.8 + 30i across c and −0.71 + 22i along c. Depending on the polarisation, it reflects 58% across c and 55% along c, a contrast of 3 points.", "The absorption of a small sphere of it in water has no strong, clear peak between 0.5 and 5 eV, but rises to 63 μm² per μm³ by 5 eV. The sphere's plasmon needs ε₁ near −3.5 and a small ε₂.", "From 1.23 eV to 2.09 eV, ε₁ is negative for one polarisation and positive for another, and that is the widest of several such stretches. But to count as hyperbolic it has to be larger in size than ε₂ in both, and no such range is 0.05 eV wide. Within that stretch it comes nearest at 1.36 eV, where ε is 4.6 + 34i across c and −4.6 + 35i along c."]}, "run_times": {"this_property": ["Our DFT code, r²SCAN single point with independent-particle optics (5 atoms, 600 k-points, 34 empty bands): 2.9 min on 4 vCPUs (AMD EPYC)."]}}